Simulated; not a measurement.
{"formula": "Cu2ZnSnSe4", "space_group": "I-42m", "property": "relaxed structure and ground state", "method": {"name": "r²SCAN+D3", "program": "dft", "in_general": "The crystal is relaxed with density functional theory in a plane-wave PAW code, using r²SCAN+D3, with spin. That is r²SCAN, a meta-GGA functional, with the D3(BJ) correction for dispersion forces. DFT starts from a learned potential's guess (PET-MAD or PET-OMat) where that lies near the starting structure, and from the starting structure too where the guess goes far. A few collinear magnetic orders are tried wherever a moment survives, and the relaxation keeps the starting symmetry unless such an order lowers it. All this is at 0 K, for perfectly ordered crystals, without zero-point energy, spin–orbit coupling or a Hubbard U. D3 adds an attraction between pairs of atoms, whose strength goes by their elements and their numbers of neighbours. It is used with Becke–Johnson damping and without its three-body term. D4 has one, but its pair terms differ too, since they depend on charges and have other fitted numbers. In the binding between layers, chains or molecules, that difference outweighed the triples in about half of 38 crystals that we compared. For some elements the pairs' strength can change abruptly with the number of neighbours, which put steps of up to 75 meV per atom in the energies of their measured crystals as we scaled the cells. Such steps turned up with Cr, Mn, Fe, Co, Ni, Ge, Mo, Tc, Ru, Pd, In, Sn, W, Re, Tl and Pb, though seldom with some of them."}, "notes": ["The dispersion term of r²SCAN+D3 can change abruptly with an atom's number of neighbours. As we scaled measured crystals' cells, this put steps of up to 6 meV per atom in the energies of some with Sn. We didn't check this crystal or its elements' references for such a step. One could make its cell and energy wrong."], "values": {"volume_Å3_per_atom": 22.7, "density_g_per_cm3": 5.73, "formation_energy_eV_per_atom": -0.45, "band_gap_eV": 0.0, "magnetic_order": "none"}, "structure": {"cell": {"a": 5.656, "c": 11.353}, "sites": [["Cu", "4d", 0, 0.5, 0.25], ["Zn", "2a", 0, 0, 0], ["Sn", "2b", 0, 0, 0.5], ["Se", "8i", 0.2408, 0.2408, 0.1344]], "relaxed_in": "r²SCAN+D3", "starting_structure": "a calculated one from the Materials Project", "before_relaxation": {"space_group": "I-42m", "cell": {"a": 5.758, "c": 11.521}, "sites": [["Cu", "4d", 0, 0.5, 0.25], ["Zn", "2a", 0, 0, 0], ["Sn", "2b", 0, 0, 0.5], ["Se", "8i", 0.2409, 0.2409, 0.1352]]}}, "notes_on_the_results": {"notes": ["Relaxed Cu₂ZnSnSe₄: space group I-42m, 8 atoms in the primitive cell, 22.70 Å³ per atom, 5.73 g/cm³", "Neighbours: Cu has 4 Se at 2.39 Å [CuSe₄ tetrahedron]. Zn has 4 Se at 2.46 Å [ZnSe₄ tetrahedron, angles 103 to 113°]. Sn has 4 Se at 2.57 Å [SnSe₄ tetrahedron]. Se has 2 Cu at 2.39 Å, 1 Zn at 2.46 Å and 1 Sn at 2.57 Å. The shortest Cu–Cu distance is 4.00 Å and Zn–Sn 4.00 Å.", "Formation energy: −0.450 eV per atom, from fcc Cu (space group Fm-3m), hcp Zn (space group P6_3/mmc), grey Sn (space group Fd-3m) and trigonal Se (space group P3_121).", "Magnetism: no moments. No lower state came from starting with parallel spins.", "Band gap (r²SCAN+D3): none, or under 0.05 eV, as the valence and conduction bands touch or nearly do. The density of states at the Fermi level, averaged over about 0.1 eV, is under 0.02 per eV per atom."], "on_the_method": {"caveats": ["This is the stannite ordering. Neutron studies find the kesterite ordering, with Cu and Zn partly mixed."]}}, "run_times": {"this_calculation": ["r²SCAN+D3 single point, 5 runs (8 atoms): from 8 s (200 k-points, light settings) to 40 s (200 k-points, spin-polarised, light settings) on 4 vCPUs (AMD EPYC), summing to 2.2 min.", "r²SCAN+D3 relaxation (8 atoms, 200 k-points, 5 steps): 46 s on 4 vCPUs (AMD EPYC).", "r²SCAN+D3 single point with band energies, 2 runs (8 atoms, 245 k-points): 13 s (bands at 3 k-points) and 34 s (bands at 114 k-points) on 4 vCPUs (AMD EPYC).", "r²SCAN+D3 single point with band energies (8 atoms, 245 k-points, bands at 392 k-points): 21 s on 16 vCPUs (AMD EPYC).", "s-dftd3, D3 dispersion energies at several volumes (8 atoms): 1 s on 4 vCPUs (AMD EPYC).", "Together these used 21 vCPU-minutes."]}}